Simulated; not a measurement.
{"formula": "Ti2Au6In", "space_group": "C2/m", "property": "relaxed structure and formation energy", "method": {"name": "r²SCAN", "program": "our DFT code", "known_error": "On alloys and other crystals with few anions or none in our tests, it missed measured formation enthalpies by 0.05 eV per atom and volumes by 1.5% on average. Its competing phases and elements may have used any of our builds. Put on one zero, their energies agreed within 0.13 meV per atom in nine of ten, but about one magnetic run in fifty ended in another state."}, "notes": ["A learned potential took the relaxation's first steps, and DFT finished it. No distortion of lower symmetry was looked for, except any that an order of spins or orbitals brings, so the crystal may be unstable against one.", "The values with spin–orbit coupling rest on a further run, with no atom moved. All the others leave it out. In our tests on six compounds, our DFT code and VASP differed by 0.01 eV per atom on average in the coupling's effect on the formation energy.", "The hull is built from a list of measured and predicted phases of these elements, in the same method. Most of those were relaxed by a learned potential and then loosely by DFT, which in a few left the potential's cell as it was.", "In our tests the cohesive energies of 22 transition metals missed by 0.4 eV per atom on average, and a compound carries its elements' errors in proportion.", "The states at the Fermi level are averaged over about 0.1 eV.", "A label such as Au1 counts that element's sites, in the structure's order.", "The formation energy is relative to ω-Ti (lower in r²SCAN than its usual form), fcc Au and tetragonal In.", "Our list of phases has no other structure of this formula, so none was compared."], "values": {"formation_energy_eV_per_atom": -0.336, "energy_above_hull_meV_per_atom": 55, "cohesive_energy_eV_per_atom": 3.93, "band_gap_eV": 0.0, "states_at_fermi_level_per_eV_per_atom": 0.37, "unenhanced_sommerfeld_coefficient_mJ_per_K2_per_mol_of_atoms": 0.86, "density_g_per_cm3": 14.65, "volume_Å3_per_atom": 17.53, "magnetic_order": "none", "formation_energy_with_spin_orbit_eV_per_atom": -0.361, "band_gap_with_spin_orbit_eV": 0.0, "states_at_fermi_level_with_spin_orbit_per_eV_per_atom": 0.36, "dimensions_of_bonding": 3, "is_polar": false, "nearest_neighbours_Å": {"Au–Au": 2.8, "Au–In": 2.81, "Ti–Au": 2.82}, "neighbours": {"Ti": "10 Au at 2.82 to 2.89 Å", "Au1": "5 Au at 2.80 to 2.92 Å, 3 In (1 at 2.81 and 2 at 2.86 Å) and 2 Ti at 2.84 Å", "Au2": "5 Au at 2.81 to 2.92 Å, 4 Ti at 2.82 to 2.89 Å and 1 In at 2.93 Å", "In": "10 Au (2 at 2.81, 4 at 2.86 and 4 at 2.93 Å)"}, "shortest_distances_of_other_pairs_Å": {"Ti–In": 3.49, "Ti–Ti": 3.55}, "lowest_mixture_of_other_formulas": [{"formula": "TiAu2", "space_group": "Cmcm", "share_of_atoms": 0.5, "formation_energy_eV_per_atom": -0.489, "structure_is_from": "our own calculations"}, {"formula": "TiAu4", "space_group": "I4/m", "share_of_atoms": 0.278, "formation_energy_eV_per_atom": -0.305, "structure_is_from": "the Materials Project"}, {"formula": "AuIn", "space_group": "Cmcm", "share_of_atoms": 0.222, "formation_energy_eV_per_atom": -0.28, "structure_is_from": "our own calculations"}], "energy_above_that_mixture_meV_per_atom": 55}, "structure": {"cell": {"a": 4.903, "b": 15.008, "c": 4.931, "beta": 119.58}, "sites": [["Ti", "4g", 0, 0.1644, 0], ["Au", "4i", 0.3286, 0, 0.1677], ["Au", "8j", 0.1617, 0.3303, 0.3272], ["In", "2c", 0, 0, 0.5]], "relaxed_in": "r²SCAN", "before_relaxation": {"source": "a calculated one from the Alexandria database", "space_group": "C2/m", "cell": {"a": 4.963, "b": 15.064, "c": 4.973, "beta": 119.44}, "sites": [["Ti", "4g", 0, 0.1644, 0], ["Au", "4i", 0.3285, 0, 0.1677], ["Au", "8j", 0.1613, 0.33, 0.3261], ["In", "2c", 0, 0, 0.5]]}}, "notes_on_the_results": {"notes": ["No lower state came from starting with parallel or opposed spins."]}, "run_times": {"relaxation_and_ground_state": ["The learned potential PET-MAD, first guess at the structure, which DFT may not use (9 atoms): 15 s on 4 vCPUs (AMD EPYC).", "Our DFT code, r²SCAN single point, 4 runs (9 atoms): from 14 s (240 k-points, light settings) to 19 s (320 k-points, light settings) on 4 vCPUs (AMD EPYC), summing to 68 s.", "Our DFT code, r²SCAN single point, 9 runs: from 10 s (9 atoms, 240 k-points, spin-polarised, light settings) to 50 s (18 atoms, 160 k-points, spin-polarised, light settings) on 16 vCPUs, summing to 3.1 min.", "Our DFT code, r²SCAN relaxation (9 atoms, 320 k-points, 5 steps): 16 s on 16 vCPUs (AMD EPYC).", "Our DFT code, r²SCAN single point with band energies (9 atoms, 320 k-points, bands at 473 k-points): 21 s on 16 vCPUs (AMD EPYC).", "Our DFT code, r²SCAN single point with density of states (9 atoms, 120 k-points, 960-point k-mesh for the density of states): 16 s on 16 vCPUs (AMD EPYC).", "Our DFT code, r²SCAN+SOC single point with density of states (9 atoms, 120 k-points, 960-point k-mesh for the density of states): 49 s on 16 vCPUs (AMD EPYC).", "Together these used 83 vCPU-minutes."]}}